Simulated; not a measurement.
{"formula": "NaB3H8", "space_group": "Pmn2_1", "property": "Seebeck coefficient against doping and temperature", "of": {"carriers": "electrons"}, "method": {"name": "Boltzmann equation at a constant relaxation time, on HSE06's bands with spin–orbit coupling", "program": "The DFT code and BoltzTraP2 26.3.1", "known_error": "In our only tests with gaps over 1 eV in r²SCAN, on three oxides and TiCoSb, whose gaps reach 2.2 eV, it fell short of all 14 measured coefficients, typically by a third. Our tests had bands that were fitted to HSE06's levels at fewer k-points."}, "notes": ["Each mass is that of one parabolic band with as many electrons and the same conductivity or Seebeck coefficient.", "The values without an axis are for grains of all orientations side by side.", "While one sign of carrier conducts, the coefficient depends on how the relaxation time changes with energy, and not on its length. The second set of values has scattering in proportion to the density of states, which in doped crystals missed measurements by more, nearly always falling short, and sometimes had the wrong sign.", "Doping only moves the Fermi level in the static crystal's bands, which is crude at 10²¹ per cm³. Phonon drag and polarons are left out, and whether the crystal can be so doped or so heated isn't calculated.", "The remaining notes are on the crystal's structure and ground state.", "The gap in r²SCAN+rVV10 is typically 20 to 30% too narrow, by our tests."], "caution": "Some of these results are doubtful; see the notes after them.", "structure": {"cell": {"a": 7.587, "b": 5.768, "c": 4.394}, "sites": [["Na", "2a", 0, 0.0698, 0], ["B", "2a", 0, 0.496, 0.3828], ["B", "4b", 0.117, 0.7478, 0.5036], ["H", "2a", 0, 0.3206, 0.5338], ["H", "2a", 0, 0.4669, 0.1116], ["H", "4b", 0.1747, 0.7689, 0.7575], ["H", "4b", 0.1806, 0.5525, 0.4315], ["H", "4b", 0.1845, 0.8719, 0.3156]], "relaxed_in": "r²SCAN+rVV10", "starting_structure": "a measured one from the Crystallography Open Database"}, "values": {"net_doping_per_cm3": [1e+18, 1e+19, 1e+20, 1e+21], "seebeck_coefficient_microvolt_per_K": {"300 K": [-632, -434, -238, -70], "600 K": [-706, -508, -311, -126], "900 K": [-751, -553, -355, -165]}, "seebeck_coefficient_with_scattering_by_density_of_states_microvolt_per_K": {"300 K": [-608, -410, -216, -47], "600 K": [-675, -477, -279, -91], "900 K": [-715, -517, -319, -130]}, "seebeck_coefficient_by_axis_microvolt_per_K": {"a": {"300 K": [-626, -428, -232, -63], "600 K": [-695, -497, -300, -112], "900 K": [-734, -536, -338, -145]}, "b": {"300 K": [-634, -436, -242, -73], "600 K": [-712, -514, -316, -131], "900 K": [-766, -567, -370, -185]}, "c": {"300 K": [-636, -438, -242, -76], "600 K": [-715, -516, -319, -136], "900 K": [-760, -562, -364, -173]}}, "conductivity_over_relaxation_time_1e18_per_ohm_m_s": {"300 K": [0.015, 0.15, 1.5, 15], "600 K": [0.015, 0.15, 1.5, 14], "900 K": [0.014, 0.14, 1.4, 13]}, "conductivity_over_relaxation_time_by_axis_1e18_per_ohm_m_s": {"a": {"300 K": [0.02, 0.2, 1.9, 18], "600 K": [0.018, 0.18, 1.8, 16], "900 K": [0.016, 0.16, 1.6, 15]}, "b": {"300 K": [0.007, 0.07, 0.7, 7.8], "600 K": [0.0072, 0.072, 0.72, 7.2], "900 K": [0.0072, 0.072, 0.72, 7.2]}, "c": {"300 K": [0.018, 0.18, 1.8, 19], "600 K": [0.018, 0.18, 1.8, 19], "900 K": [0.018, 0.18, 1.8, 18]}}, "fermi_level_above_the_conduction_band_bottom_eV": {"300 K": [-0.13, -0.07, 0.0, 0.12], "600 K": [-0.31, -0.19, -0.06, 0.11], "900 K": [-0.5, -0.32, -0.14, 0.08]}, "conductivity_mass_in_electron_masses": {"300 K": [1.9, 1.9, 1.9, 1.9], "600 K": [1.9, 1.9, 1.9, 2.0], "900 K": [2.0, 2.0, 2.0, 2.1]}, "seebeck_mass_in_electron_masses": {"300 K": [2.9, 2.9, 2.8, 2.4], "600 K": [2.6, 2.6, 2.6, 2.4], "900 K": [2.4, 2.4, 2.4, 2.3]}, "highest_power_factor_over_relaxation_time_1e10_W_per_m_K2_s": {"300 K": 10, "600 K": 23, "900 K": 36}, "doping_at_that_power_factor_per_cm3": {"300 K": 3e+20, "600 K": 7e+20, "900 K": 1e+21}, "seebeck_coefficient_at_that_power_factor_microvolt_per_K": {"300 K": -154, "600 K": -157, "900 K": -165}, "gap_of_these_bands_eV": 6.94}, "ground_state": {"method": "r²SCAN+rVV10", "program": "dft", "energy_above_hull_meV_per_atom": 56, "magnetic_order": "none"}, "notes_on_the_results": {"notes": ["HSE06's levels were calculated at every k-point. A rough fit to them, from r²SCAN's bands, served only to choose the first of those k-points.", "The bands have a gap of 6.94 eV, against a gap of 6.17 eV in r²SCAN with spin–orbit coupling.", "Within 0.3 eV of their bottom, the conduction bands have minima at a point near k = (0, 0.19, 0) (2 valleys) and at a point near k = (0.5, 0.5, 0.11) (2 valleys, 0.25 eV higher). Here k is in the reciprocal axes of the conventional cell. Valleys with a barrier of under 15 meV between them count as one. Where two bands cross, the interpolation can make the crossing look like a valley.", "The sums count the calculated bands' states within 1.2 eV of the band edges, with BoltzTraP2's limit on the Fermi function's argument (fd._FD_XMAX) set to 60. For the second set, our script finds the mean squared velocity at each energy in bins of 0.005 meV, on up to eight randomly shifted k-meshes.", "BoltzTraP2 interpolated the bands from 165 k-points that symmetry leaves distinct, and misses further points near the edges by about 1 meV. As a check, the sums were repeated with those further points in the interpolation, with other random shifts. That changes the given tables of Seebeck coefficients and conductivities by 2% or less, with a coefficient's size taken as at least 86 μV/K and at most 500.", "The highest power factor is sought among the dopings of 10¹⁷ to 10²¹ per cm³ that give the coefficient the carriers' own sign, and leave the Fermi level within 0.5 eV of the gap. At 900 K it is still rising at one of those limits.", "The remaining notes are on the crystal's structure and ground state.", "Its volume ends 8% smaller than in the measured structure from which it began, which is beyond the usual error."]}, "run_times": {"this_property": ["r²SCAN single point, 2 runs (24 atoms): 11 s (48 k-points) and 23 s (200 k-points) on 4 vCPUs (AMD EPYC).", "r²SCAN single point with band energies (24 atoms, 48 k-points, bands at 87 k-points): 10 s on 16 vCPUs (AMD EPYC).", "r²SCAN single point with band energies (24 atoms, 48 k-points, bands at 25 k-points): 11 s on 4 vCPUs (AMD EPYC).", "r²SCAN+SOC single point with band energies, 5 runs (24 atoms, 48 k-points): from 7 s (bands at 14 k-points) to 18 s (bands at 139 k-points) on 16 vCPUs, summing to 59 s.", "Gaussian-process model of a hybrid's correction to the bands, 4 runs: 1 to 2 s each on 4 vCPUs (AMD EPYC), summing to 6 s.", "HSE06+SOC single point with band energies, 3 runs (24 atoms, 32 k-points, light settings): from 80 s (bands at 20 k-points) to 1.7 min (bands at 28 k-points) on 16 vCPUs (AMD EPYC), summing to 4.4 min.", "HSE06+SOC single point with band energies (24 atoms, 32 k-points, bands at 215 k-points, light settings): 20 min on 16 vCPUs (Intel Xeon).", "BoltzTraP2, band interpolation and Boltzmann transport, 2 runs (24 atoms, 10 bands): 26 s (165 irreducible k-points) and 29 s (201 irreducible k-points) on 4 vCPUs (AMD EPYC).", "BoltzTraP2, band interpolation and search for valleys (24 atoms, 10 bands, 165 irreducible k-points): 4 s on 4 vCPUs (AMD EPYC).", "Together these used 6.9 vCPU-hours."]}}